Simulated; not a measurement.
{"formula": "K3SbI6", "space_group": "P2_1/c", "property": "orbital make-up of the electronic states", "method": {"name": "r²SCAN+rVV10, with Löwdin's projections of the states", "program": "our DFT code", "known_error": "In our tests on 61 crystals, our DFT code and VASP agreed within 0.05 eV on a centre and 1 point on a share nine times in ten, but another choice of orbitals often changes a share by 10 to 60% of itself, and typically moves a centre by 0.1 eV, or by 0.3 for an early metal's d and 0.7 for a metal's p."}, "notes": ["Our DFT code projects the states on free atoms' orbitals, made orthogonal by Löwdin's method, and our own script averages over energy, so counts and shares are approximate.", "A shell's centre is the mean energy of the middle 80% of its filled states, over all its element's atoms, and its marks are the means around their 10% and 90% points. Its count includes its share of the bonds, so a formally empty shell has one too.", "Energies are from the valence-band top, and states are counted down to −17 eV. A shell may have gaps between its marks, so its centre is a mean and needn't be a level. Weight in a distant band can pull a mark far out, and the centre too.", "The shares of the highest filled and the lowest empty state are means over any states that are degenerate with them. Those within 0.3 eV can differ, since a flatter band nearby can outweigh that state.", "The rest of the states lies in shells that aren't named, such as most elements' outer s, or in no orbital, as between the atoms. Most metals' empty p shells aren't projected on, so their neighbours' counts and shares take in part of that weight.", "These states are calculated without spin–orbit coupling, which would split I 5p and Sb 5p.", "The remaining notes are on the crystal's structure and ground state.", "The gap of a halide in r²SCAN+rVV10 is typically 25 to 35% too narrow, by our tests.", "With spin–orbit coupling a gap in r²SCAN+rVV10 is usually too narrow, so it needn't be nearer the real one than the gap without."], "caution": "The crystal's structure or ground state is in some doubt; see the notes after the results.", "structure": {"cell": {"a": 7.946, "b": 8.981, "c": 14.108, "beta": 122.83}, "sites": [["K", "2a", 0, 0, 0], ["K", "4e", 0.2005, 0.1089, 0.7501], ["Sb", "2d", 0.5, 0, 0.5], ["I", "4e", 0.1202, 0.1642, 0.4375], ["I", "4e", 0.2829, 0.7032, 0.4301], ["I", "4e", 0.4132, 0.0479, 0.265]], "relaxed_in": "r²SCAN+rVV10", "starting_structure": "a calculated one from the Alexandria database"}, "values": {"filled_shells": {"K 3p": {"electrons_per_atom": 6.0, "centre_eV": -12.91, "lower_mark_eV": -13.0, "upper_mark_eV": -12.8}, "Sb 5s": {"electrons_per_atom": 2.0, "centre_eV": -7.85, "lower_mark_eV": -12.0, "upper_mark_eV": -0.3}, "Sb 5p": {"electrons_per_atom": 2.4, "centre_eV": null, "lower_mark_eV": null, "upper_mark_eV": -2.9}, "I 5p": {"electrons_per_atom": 5.5, "centre_eV": -1.21, "lower_mark_eV": -2.8, "upper_mark_eV": -0.4}}, "shares_within_0.3_eV_of_the_valence_band_top_percent": {"I 5p": 83, "Sb 5s": 15, "the rest": 2}, "shares_within_0.3_eV_of_the_conduction_band_bottom_percent": {"Sb 5p": 54, "I 5p": 31, "the rest": 15}, "shares_of_the_highest_filled_state_percent": {"I 5p": 84, "Sb 5s": 15, "the rest": 1}, "shares_of_the_lowest_empty_state_percent": {"Sb 5p": 53, "I 5p": 25, "the rest": 22}}, "ground_state": {"method": "r²SCAN+rVV10", "program": "our DFT code", "energy_above_hull_meV_per_atom": 21, "magnetic_order": "none"}, "notes_on_the_results": {"notes": ["Part of Sb 5p lies far down, among the s bands, which pull its lower mark down to −9.6 eV, and can pull its centre too, which comes out at −3.57 eV, so neither is given as a value.", "The highest energy at which K 3p holds most of the states is −12.85 eV, and the next band begins 0.55 eV above that.", "The remaining notes are on the crystal's structure and ground state.", "Learned potentials relaxed some other structures of this formula and put them higher, and DFT didn't calculate them, so one may still be lower.", "The ground state's band edges weren't searched for again with spin–orbit coupling, so its gap with that may be too wide."]}, "run_times": {"this_property": ["Our DFT code, r²SCAN+rVV10 single point with density of states (20 atoms, 36 k-points, 245-point k-mesh for the density of states): 2.1 min on 16 vCPUs (Intel Xeon)."]}}